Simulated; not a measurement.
{"series": "on α-cristobalite SiO₂(101) with 4.9 single silanols per nm²: first MMe₃ binds at O–H and loses Me as CH₄; and in this step AcOH replaces the grafted group's Me with OAc, releasing CH₄", "what_changes": "the central atom M", "about": "These values are gathered from the members' own records, and the series may have further members that aren't given here. A pair of members is compared in the methods that have both. The methods disagree on it if two put it in opposite orders, each by more than any stated margin, and it's otherwise too close to tell if one is within that margin. Signs are counted likewise. A percentage is null where the mean size is within the margin. Agreement between methods doesn't show that they're right.", "quantities": [{"quantity": "the barrier from the lowest earlier minimum on the surface to the saddle, in eV", "methods_and_checks": ["Plane-wave PAW DFT on slabs in VASP 6.6.1, with no zero-point terms. A learned potential proposed the structures, r²SCAN+rVV10 converged them, and any other method is a single point on those. This sort of step missed our check against measurements. Against 4 measured apparent activation energies, of silanes with silica's OH and of water with Al–CH₃, with zero-point terms added, r²SCAN+rVV10 was off by 0.27 eV on average (31% of their mean size), and too low in 2. On the same structures the error was 0.26 eV (30%) in HSE06-D3(BJ), 0.28 eV (33%) in rev-vdW-DF2, 0.48 eV (56%) in RPBE. Of 5 differences over 0.3 eV between those cases, r²SCAN+rVV10 had the right sign in 3, and was off by 0.45 eV (55%) on average. One reference was measured in supercritical CO₂, and one is our slope through two measured rates. No barrier of a metal precursor, or on a nitride, was checked. As a rough test of energies, one molecule's ligand exchanges in r²SCAN+rVV10 released this share of a whole cycle's measured heat, which includes the film's condensation: 72% for Al₂O₃. These checks, and any counts of repeated searches, are from calculations in our DFT code, another code. On our DFT code's structures for 81 cases, VASP's barriers and energies differed from that code's by a mean 0.016 eV in r²SCAN+rVV10 (1.4% of their mean size), by 0.009 eV or less in HSE06-D3(BJ) and RPBE (under 1%), and by 0.031 eV in rev-vdW-DF2 (3%). In the 38 quickest of 64 cases that were repeated whole, r²SCAN+rVV10's values differed by a median 0.013 eV (1%). But three of those searches ended with another path or site, and had values up to fourfold, or 1.5 eV, apart. RPBE has no dispersion term, so can put a state that dispersion binds, as it does a large adsorbed molecule, far too high. The methods' agreement is therefore also counted without it. A value “on a cluster” is a hybrid's on the slab, corrected to the named method on a cluster that is cut from it, and so isn't independent of that hybrid's."], "members": [{"member": "Al", "r²SCAN+rVV10": 0.34, "HSE06-D3(BJ)": 0.38, "rev-vdW-DF2": 0.33, "RPBE": 0.38, "ωB97M-V on a cluster": 0.48}, {"member": "Ga", "note": "Its own record lists a doubt.", "r²SCAN+rVV10": 0.73, "CCSD(T) on a cluster": 0.88, "HSE06-D3(BJ)": 0.8, "rev-vdW-DF2": 0.72, "RPBE": 0.8, "ωB97M-V on a cluster": 0.89}, {"member": "In", "r²SCAN+rVV10": 0.96, "HSE06-D3(BJ)": 0.98, "rev-vdW-DF2": 0.91, "RPBE": 0.9, "ωB97M-V on a cluster": 1.06}], "agreement": {"margin": 0.03, "all methods but RPBE and ωB97M-V on a cluster and CCSD(T) on a cluster": {"on_each_member's_sign": {"agree": 3, "disagree": 0}, "on_each_pair's_order": {"agree": 3, "disagree": 0}}, "all methods": {"on_each_member's_sign": {"agree": 3, "disagree": 0}, "on_each_pair's_order": {"agree": 3, "disagree": 0}}, "HSE06-D3(BJ) against r²SCAN+rVV10": {"on_each_member's_sign": {"agree": 3, "disagree": 0}, "on_each_pair's_order": {"agree": 3, "disagree": 0}, "mean_difference": 0.0433, "mean_absolute_difference_as_percent_of_the_mean_size": 6.4, "mean_absolute_difference_in_changes_between_members_as_percent_of_their_mean_size": 8.1}, "rev-vdW-DF2 against r²SCAN+rVV10": {"on_each_member's_sign": {"agree": 3, "disagree": 0}, "on_each_pair's_order": {"agree": 3, "disagree": 0}, "mean_difference": -0.0233, "mean_absolute_difference_as_percent_of_the_mean_size": 3.4, "mean_absolute_difference_in_changes_between_members_as_percent_of_their_mean_size": 6.5}, "RPBE against r²SCAN+rVV10": {"on_each_member's_sign": {"agree": 3, "disagree": 0}, "on_each_pair's_order": {"agree": 3, "disagree": 0}, "mean_difference": 0.0167, "mean_absolute_difference_as_percent_of_the_mean_size": 8.4, "mean_absolute_difference_in_changes_between_members_as_percent_of_their_mean_size": 21.0}, "ωB97M-V on a cluster against r²SCAN+rVV10": {"on_each_member's_sign": {"agree": 3, "disagree": 0}, "on_each_pair's_order": {"agree": 3, "disagree": 0}, "mean_difference": 0.133, "mean_absolute_difference_as_percent_of_the_mean_size": 19.7, "mean_absolute_difference_in_changes_between_members_as_percent_of_their_mean_size": 9.7}}}, {"quantity": "the largest rise on the whole way from the reactants to the products, any desorption included, in eV", "methods_and_checks": ["Plane-wave PAW DFT on slabs in VASP 6.6.1, with no zero-point terms. A learned potential proposed the structures, r²SCAN+rVV10 converged them, and any other method is a single point on those. This sort of step missed our check against measurements. Against 4 measured apparent activation energies, of silanes with silica's OH and of water with Al–CH₃, with zero-point terms added, r²SCAN+rVV10 was off by 0.27 eV on average (31% of their mean size), and too low in 2. On the same structures the error was 0.26 eV (30%) in HSE06-D3(BJ), 0.28 eV (33%) in rev-vdW-DF2, 0.48 eV (56%) in RPBE. Of 5 differences over 0.3 eV between those cases, r²SCAN+rVV10 had the right sign in 3, and was off by 0.45 eV (55%) on average. One reference was measured in supercritical CO₂, and one is our slope through two measured rates. No barrier of a metal precursor, or on a nitride, was checked. As a rough test of energies, one molecule's ligand exchanges in r²SCAN+rVV10 released this share of a whole cycle's measured heat, which includes the film's condensation: 72% for Al₂O₃. These checks, and any counts of repeated searches, are from calculations in our DFT code, another code. On our DFT code's structures for 81 cases, VASP's barriers and energies differed from that code's by a mean 0.016 eV in r²SCAN+rVV10 (1.4% of their mean size), by 0.009 eV or less in HSE06-D3(BJ) and RPBE (under 1%), and by 0.031 eV in rev-vdW-DF2 (3%). In the 38 quickest of 64 cases that were repeated whole, r²SCAN+rVV10's values differed by a median 0.013 eV (1%). But three of those searches ended with another path or site, and had values up to fourfold, or 1.5 eV, apart. RPBE has no dispersion term, so can put a state that dispersion binds, as it does a large adsorbed molecule, far too high. The methods' agreement is therefore also counted without it. A value “on a cluster” is a hybrid's on the slab, corrected to the named method on a cluster that is cut from it, and so isn't independent of that hybrid's."], "members": [{"member": "Al", "r²SCAN+rVV10": 0.34, "HSE06-D3(BJ)": 0.38, "rev-vdW-DF2": 0.33, "RPBE": 0.38, "ωB97M-V on a cluster": 0.48}, {"member": "Ga", "note": "Its own record lists a doubt.", "r²SCAN+rVV10": 0.73, "CCSD(T) on a cluster": 0.88, "HSE06-D3(BJ)": 0.8, "rev-vdW-DF2": 0.72, "RPBE": 0.8, "ωB97M-V on a cluster": 0.89}, {"member": "In", "r²SCAN+rVV10": 0.96, "HSE06-D3(BJ)": 0.98, "rev-vdW-DF2": 0.91, "RPBE": 0.9, "ωB97M-V on a cluster": 1.06}], "agreement": {"margin": 0.03, "all methods but RPBE and ωB97M-V on a cluster and CCSD(T) on a cluster": {"on_each_member's_sign": {"agree": 3, "disagree": 0}, "on_each_pair's_order": {"agree": 3, "disagree": 0}}, "all methods": {"on_each_member's_sign": {"agree": 3, "disagree": 0}, "on_each_pair's_order": {"agree": 3, "disagree": 0}}, "HSE06-D3(BJ) against r²SCAN+rVV10": {"on_each_member's_sign": {"agree": 3, "disagree": 0}, "on_each_pair's_order": {"agree": 3, "disagree": 0}, "mean_difference": 0.0433, "mean_absolute_difference_as_percent_of_the_mean_size": 6.4, "mean_absolute_difference_in_changes_between_members_as_percent_of_their_mean_size": 8.1}, "rev-vdW-DF2 against r²SCAN+rVV10": {"on_each_member's_sign": {"agree": 3, "disagree": 0}, "on_each_pair's_order": {"agree": 3, "disagree": 0}, "mean_difference": -0.0233, "mean_absolute_difference_as_percent_of_the_mean_size": 3.4, "mean_absolute_difference_in_changes_between_members_as_percent_of_their_mean_size": 6.5}, "RPBE against r²SCAN+rVV10": {"on_each_member's_sign": {"agree": 3, "disagree": 0}, "on_each_pair's_order": {"agree": 3, "disagree": 0}, "mean_difference": 0.0167, "mean_absolute_difference_as_percent_of_the_mean_size": 8.4, "mean_absolute_difference_in_changes_between_members_as_percent_of_their_mean_size": 21.0}, "ωB97M-V on a cluster against r²SCAN+rVV10": {"on_each_member's_sign": {"agree": 3, "disagree": 0}, "on_each_pair's_order": {"agree": 3, "disagree": 0}, "mean_difference": 0.133, "mean_absolute_difference_as_percent_of_the_mean_size": 19.7, "mean_absolute_difference_in_changes_between_members_as_percent_of_their_mean_size": 9.7}}}, {"quantity": "the saddle's energy from the gas, in eV", "methods_and_checks": ["Plane-wave PAW DFT on slabs in VASP 6.6.1, with no zero-point terms. A learned potential proposed the structures, r²SCAN+rVV10 converged them, and any other method is a single point on those. This sort of step missed our check against measurements. Against 4 measured apparent activation energies, of silanes with silica's OH and of water with Al–CH₃, with zero-point terms added, r²SCAN+rVV10 was off by 0.27 eV on average (31% of their mean size), and too low in 2. On the same structures the error was 0.26 eV (30%) in HSE06-D3(BJ), 0.28 eV (33%) in rev-vdW-DF2, 0.48 eV (56%) in RPBE. Of 5 differences over 0.3 eV between those cases, r²SCAN+rVV10 had the right sign in 3, and was off by 0.45 eV (55%) on average. One reference was measured in supercritical CO₂, and one is our slope through two measured rates. No barrier of a metal precursor, or on a nitride, was checked. As a rough test of energies, one molecule's ligand exchanges in r²SCAN+rVV10 released this share of a whole cycle's measured heat, which includes the film's condensation: 72% for Al₂O₃. These checks, and any counts of repeated searches, are from calculations in our DFT code, another code. On our DFT code's structures for 81 cases, VASP's barriers and energies differed from that code's by a mean 0.016 eV in r²SCAN+rVV10 (1.4% of their mean size), by 0.009 eV or less in HSE06-D3(BJ) and RPBE (under 1%), and by 0.031 eV in rev-vdW-DF2 (3%). In the 38 quickest of 64 cases that were repeated whole, r²SCAN+rVV10's values differed by a median 0.013 eV (1%). But three of those searches ended with another path or site, and had values up to fourfold, or 1.5 eV, apart. RPBE has no dispersion term, so can put a state that dispersion binds, as it does a large adsorbed molecule, far too high. The methods' agreement is therefore also counted without it. A value “on a cluster” is a hybrid's on the slab, corrected to the named method on a cluster that is cut from it, and so isn't independent of that hybrid's."], "members": [{"member": "Al", "r²SCAN+rVV10": -0.68, "HSE06-D3(BJ)": -0.62, "rev-vdW-DF2": -0.59, "RPBE": -0.03, "ωB97M-V on a cluster": -0.49}, {"member": "Ga", "note": "Its own record lists a doubt.", "r²SCAN+rVV10": -0.3, "CCSD(T) on a cluster": -0.08, "HSE06-D3(BJ)": -0.21, "rev-vdW-DF2": -0.21, "RPBE": 0.38, "ωB97M-V on a cluster": -0.08}, {"member": "In", "r²SCAN+rVV10": -0.18, "HSE06-D3(BJ)": -0.08, "rev-vdW-DF2": -0.07, "RPBE": 0.43, "ωB97M-V on a cluster": 0.01}], "agreement": {"margin": 0.03, "all methods but RPBE and ωB97M-V on a cluster and CCSD(T) on a cluster": {"on_each_member's_sign": {"agree": 3, "disagree": 0}, "on_each_pair's_order": {"agree": 3, "disagree": 0}}, "all methods": {"on_each_member's_sign": {"agree": 0, "disagree": 2, "too_close_to_tell": 1}, "on_each_pair's_order": {"agree": 3, "disagree": 0}}, "HSE06-D3(BJ) against r²SCAN+rVV10": {"on_each_member's_sign": {"agree": 3, "disagree": 0}, "on_each_pair's_order": {"agree": 3, "disagree": 0}, "mean_difference": 0.0833, "mean_absolute_difference_as_percent_of_the_mean_size": 21.6, "mean_absolute_difference_in_changes_between_members_as_percent_of_their_mean_size": 8.0}, "rev-vdW-DF2 against r²SCAN+rVV10": {"on_each_member's_sign": {"agree": 3, "disagree": 0}, "on_each_pair's_order": {"agree": 3, "disagree": 0}, "mean_difference": 0.0967, "mean_absolute_difference_as_percent_of_the_mean_size": 25.0, "mean_absolute_difference_in_changes_between_members_as_percent_of_their_mean_size": 4.0}, "RPBE against r²SCAN+rVV10": {"on_each_member's_sign": {"agree": 0, "disagree": 2, "too_close_to_tell": 1}, "on_each_pair's_order": {"agree": 3, "disagree": 0}, "mean_difference": 0.647, "mean_absolute_difference_as_percent_of_the_mean_size": 167.2, "mean_absolute_difference_in_changes_between_members_as_percent_of_their_mean_size": 14.0}, "ωB97M-V on a cluster against r²SCAN+rVV10": {"on_each_member's_sign": {"agree": 2, "disagree": 0, "too_close_to_tell": 1}, "on_each_pair's_order": {"agree": 3, "disagree": 0}, "mean_difference": 0.2, "mean_absolute_difference_as_percent_of_the_mean_size": 51.7, "mean_absolute_difference_in_changes_between_members_as_percent_of_their_mean_size": 6.0}}}, {"quantity": "the adsorption energy, in eV", "methods_and_checks": ["Plane-wave PAW DFT on slabs in VASP 6.6.1, with no zero-point terms. A learned potential proposed the structures, r²SCAN+rVV10 converged them, and any other method is a single point on those. This sort of step missed our check against measurements. Against 4 measured apparent activation energies, of silanes with silica's OH and of water with Al–CH₃, with zero-point terms added, r²SCAN+rVV10 was off by 0.27 eV on average (31% of their mean size), and too low in 2. On the same structures the error was 0.26 eV (30%) in HSE06-D3(BJ), 0.28 eV (33%) in rev-vdW-DF2, 0.48 eV (56%) in RPBE. Of 5 differences over 0.3 eV between those cases, r²SCAN+rVV10 had the right sign in 3, and was off by 0.45 eV (55%) on average. One reference was measured in supercritical CO₂, and one is our slope through two measured rates. No barrier of a metal precursor, or on a nitride, was checked. As a rough test of energies, one molecule's ligand exchanges in r²SCAN+rVV10 released this share of a whole cycle's measured heat, which includes the film's condensation: 72% for Al₂O₃. These checks, and any counts of repeated searches, are from calculations in our DFT code, another code. On our DFT code's structures for 81 cases, VASP's barriers and energies differed from that code's by a mean 0.016 eV in r²SCAN+rVV10 (1.4% of their mean size), by 0.009 eV or less in HSE06-D3(BJ) and RPBE (under 1%), and by 0.031 eV in rev-vdW-DF2 (3%). In the 38 quickest of 64 cases that were repeated whole, r²SCAN+rVV10's values differed by a median 0.013 eV (1%). But three of those searches ended with another path or site, and had values up to fourfold, or 1.5 eV, apart. RPBE has no dispersion term, so can put a state that dispersion binds, as it does a large adsorbed molecule, far too high. The methods' agreement is therefore also counted without it. A value “on a cluster” is a hybrid's on the slab, corrected to the named method on a cluster that is cut from it, and so isn't independent of that hybrid's."], "members": [{"member": "Al", "note": "In its adsorbed state a bond of the surface's own has already changed.", "r²SCAN+rVV10": -1.02, "HSE06-D3(BJ)": -1.0, "rev-vdW-DF2": -0.92, "RPBE": -0.41, "ωB97M-V on a cluster": -0.97}, {"member": "Ga", "note": "Its own record lists a doubt. In its adsorbed state a bond of the surface's own has already changed.", "r²SCAN+rVV10": -1.03, "CCSD(T) on a cluster": -0.96, "HSE06-D3(BJ)": -1.0, "rev-vdW-DF2": -0.93, "RPBE": -0.42, "ωB97M-V on a cluster": -0.96}, {"member": "In", "r²SCAN+rVV10": -1.14, "HSE06-D3(BJ)": -1.06, "rev-vdW-DF2": -0.98, "RPBE": -0.47, "ωB97M-V on a cluster": -1.05}], "agreement": {"margin": 0.03, "all methods but RPBE and ωB97M-V on a cluster and CCSD(T) on a cluster": {"on_each_member's_sign": {"agree": 3, "disagree": 0}, "on_each_pair's_order": {"agree": 2, "disagree": 0, "too_close_to_tell": 1}}, "all methods": {"on_each_member's_sign": {"agree": 3, "disagree": 0}, "on_each_pair's_order": {"agree": 2, "disagree": 0, "too_close_to_tell": 1}}, "HSE06-D3(BJ) against r²SCAN+rVV10": {"on_each_member's_sign": {"agree": 3, "disagree": 0}, "on_each_pair's_order": {"agree": 2, "disagree": 0, "too_close_to_tell": 1}, "mean_difference": 0.0433, "mean_absolute_difference_as_percent_of_the_mean_size": 4.1, "mean_absolute_difference_in_changes_between_members_as_percent_of_their_mean_size": 50.0}, "rev-vdW-DF2 against r²SCAN+rVV10": {"on_each_member's_sign": {"agree": 3, "disagree": 0}, "on_each_pair's_order": {"agree": 2, "disagree": 0, "too_close_to_tell": 1}, "mean_difference": 0.12, "mean_absolute_difference_as_percent_of_the_mean_size": 11.3, "mean_absolute_difference_in_changes_between_members_as_percent_of_their_mean_size": 50.0}, "RPBE against r²SCAN+rVV10": {"on_each_member's_sign": {"agree": 3, "disagree": 0}, "on_each_pair's_order": {"agree": 2, "disagree": 0, "too_close_to_tell": 1}, "mean_difference": 0.63, "mean_absolute_difference_as_percent_of_the_mean_size": 59.2, "mean_absolute_difference_in_changes_between_members_as_percent_of_their_mean_size": 50.0}, "ωB97M-V on a cluster against r²SCAN+rVV10": {"on_each_member's_sign": {"agree": 3, "disagree": 0}, "on_each_pair's_order": {"agree": 2, "disagree": 0, "too_close_to_tell": 1}, "mean_difference": 0.07, "mean_absolute_difference_as_percent_of_the_mean_size": 6.6, "mean_absolute_difference_in_changes_between_members_as_percent_of_their_mean_size": 33.3}}}, {"quantity": "the reaction energy, in eV", "methods_and_checks": ["Plane-wave PAW DFT on slabs in VASP 6.6.1, with no zero-point terms. A learned potential proposed the structures, r²SCAN+rVV10 converged them, and any other method is a single point on those. This sort of step missed our check against measurements. Against 4 measured apparent activation energies, of silanes with silica's OH and of water with Al–CH₃, with zero-point terms added, r²SCAN+rVV10 was off by 0.27 eV on average (31% of their mean size), and too low in 2. On the same structures the error was 0.26 eV (30%) in HSE06-D3(BJ), 0.28 eV (33%) in rev-vdW-DF2, 0.48 eV (56%) in RPBE. Of 5 differences over 0.3 eV between those cases, r²SCAN+rVV10 had the right sign in 3, and was off by 0.45 eV (55%) on average. One reference was measured in supercritical CO₂, and one is our slope through two measured rates. No barrier of a metal precursor, or on a nitride, was checked. As a rough test of energies, one molecule's ligand exchanges in r²SCAN+rVV10 released this share of a whole cycle's measured heat, which includes the film's condensation: 72% for Al₂O₃. These checks, and any counts of repeated searches, are from calculations in our DFT code, another code. On our DFT code's structures for 81 cases, VASP's barriers and energies differed from that code's by a mean 0.016 eV in r²SCAN+rVV10 (1.4% of their mean size), by 0.009 eV or less in HSE06-D3(BJ) and RPBE (under 1%), and by 0.031 eV in rev-vdW-DF2 (3%). In the 38 quickest of 64 cases that were repeated whole, r²SCAN+rVV10's values differed by a median 0.013 eV (1%). But three of those searches ended with another path or site, and had values up to fourfold, or 1.5 eV, apart. RPBE has no dispersion term, so can put a state that dispersion binds, as it does a large adsorbed molecule, far too high. The methods' agreement is therefore also counted without it. A value “on a cluster” is a hybrid's on the slab, corrected to the named method on a cluster that is cut from it, and so isn't independent of that hybrid's."], "members": [{"member": "Al", "note": "In RPBE another of its products lies lower.", "r²SCAN+rVV10": -2.11, "HSE06-D3(BJ)": -2.0, "rev-vdW-DF2": -2.01, "RPBE": -1.64}, {"member": "Ga", "note": "Its own record lists a doubt.", "r²SCAN+rVV10": -1.59, "HSE06-D3(BJ)": -1.52, "rev-vdW-DF2": -1.49, "RPBE": -1.27}, {"member": "In", "r²SCAN+rVV10": -1.59, "HSE06-D3(BJ)": -1.47, "rev-vdW-DF2": -1.43, "RPBE": -1.28}], "agreement": {"margin": 0.03, "all methods but RPBE": {"on_each_member's_sign": {"agree": 3, "disagree": 0}, "on_each_pair's_order": {"agree": 2, "disagree": 0, "too_close_to_tell": 1}}, "all methods": {"on_each_member's_sign": {"agree": 3, "disagree": 0}, "on_each_pair's_order": {"agree": 2, "disagree": 0, "too_close_to_tell": 1}}, "HSE06-D3(BJ) against r²SCAN+rVV10": {"on_each_member's_sign": {"agree": 3, "disagree": 0}, "on_each_pair's_order": {"agree": 2, "disagree": 0, "too_close_to_tell": 1}, "mean_difference": 0.1, "mean_absolute_difference_as_percent_of_the_mean_size": 5.7, "mean_absolute_difference_in_changes_between_members_as_percent_of_their_mean_size": 9.6}, "rev-vdW-DF2 against r²SCAN+rVV10": {"on_each_member's_sign": {"agree": 3, "disagree": 0}, "on_each_pair's_order": {"agree": 2, "disagree": 0, "too_close_to_tell": 1}, "mean_difference": 0.12, "mean_absolute_difference_as_percent_of_the_mean_size": 6.8, "mean_absolute_difference_in_changes_between_members_as_percent_of_their_mean_size": 11.5}, "RPBE against r²SCAN+rVV10": {"on_each_member's_sign": {"agree": 3, "disagree": 0}, "on_each_pair's_order": {"agree": 2, "disagree": 0, "too_close_to_tell": 1}, "mean_difference": 0.367, "mean_absolute_difference_as_percent_of_the_mean_size": 20.8, "mean_absolute_difference_in_changes_between_members_as_percent_of_their_mean_size": 30.8}}}]}